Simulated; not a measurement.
{"formula": "Mg2ZnN2", "space_group": "I4/mmm", "property": "point defect", "of": {"defect": "Zn vacancy"}, "method": {"name": "HSE06 supercell at one k-point, with the atoms held where r²SCAN left them after a search in PBEsol, and corrected for its size", "program": "VASP 6.6.1, with our DFT code for the band gap and the permittivities, and pydefect 0.10.1 for the correction"}, "notes": ["Charges from +4 to −2 were calculated, in a supercell of 65 atoms whose images lie 10.0 Å apart. There, at one mean-value k-point, away from Γ, VASP relaxed 30 defect structures with PBEsol, and then, with r²SCAN, the best at each charge that the defect held. A relaxation stops, often at its first step in the second functional, once it is predicted to gain under 4 meV more in the first or 8 meV in the second, and that gain is counted. One that runs out of steps may have up to 50 meV left. The size correction (after Kumagai and Oba) uses a static permittivity of 11.7 to 12.7 by axis.", "At a charge of 0 or above, the vacancy's holes can bond the anions around it in many ways. So further starting structures brought those anions together, or moved one towards the empty site. The most promising new structures, if any, were also relaxed in r²SCAN, and count where it finds them clearly lower. A still lower one isn't ruled out.", "Only the nearest neighbours are listed, so longer bonds may be left out.", "A shallow level's depth isn't the hybrid's own, since the model takes its mass and permittivity from the study in r²SCAN."], "caution": "Some of these results are doubtful; see the notes after them.", "structure": {"cell": {"a": 3.128, "c": 12.132}, "sites": [["Mg", "4e", 0, 0, 0.3277], ["Zn", "2a", 0, 0, 0], ["N", "4e", 0, 0, 0.1504]], "relaxed_in": "r²SCAN", "starting_structure": "a calculated one, made by putting other elements into a structure from the Materials Project or the Crystallography Open Database and relaxing it with the learned potential PET-OMat"}, "values": {"host_band_gap_eV": 1.33, "stable_charges": [3, 2, 1, 0], "further_charges_may_be_stable": true, "transition_levels": [{"charges": "+3/+2", "above_valence_band_eV": 0.51, "below_conduction_band_eV": 0.82}, {"charges": "+2/+1", "above_valence_band_eV": 1.18, "below_conduction_band_eV": 0.15, "kind": "shallow donor"}, {"charges": "+1/0", "above_valence_band_eV": 1.29, "below_conduction_band_eV": 0.04, "kind": "shallow donor"}]}, "ground_state": {"method": "r²SCAN", "program": "our DFT code", "energy_above_hull_meV_per_atom": 62, "magnetic_order": "none"}, "notes_on_the_results": {"notes": ["VASP then ran HSE06 on seven of the defect's structures and on the perfect cell, with the atoms held. Those are the states that were stable in r²SCAN or might become so, and the hybrid hasn't tested any other charge. The valence-band top is the perfect cell's highest level, moved by r²SCAN's step from its k-point to the true top, and the gap of 1.3 eV is HSE06's by our DFT code.", "As the Fermi level rises through the gap, the defect's charge goes from +3 to +2, then +1, then 0. (+3/+2) lies 0.51 eV above the valence-band top and 0.82 eV below the conduction-band bottom. (+2/+1) is shallow: no deeper state of its electron was found, and a hydrogen-like model with a calculated band mass of 0.42 free-electron masses binds it by roughly 0.15 eV. (+1/0) is shallow: no deeper state of its electron was found, and a hydrogen-like model with a calculated band mass of 0.42 free-electron masses binds it by roughly 0.038 eV. No negative state was found to be stable in the gap (though −2 misses by only 0.19 eV).", "Counting from the valence-band top, the study from r²SCAN's energies, in the same gap, has (+4/+3) at 0.10 eV; (+3/+2) at 0.50 eV; (+2/+1) shallow, about 0.15 eV from the conduction-band bottom by a hydrogen-like model; (+1/−1) at 1.25 eV.", "At a charge of +2, one N atom nearby moves 1.5 Å, into the empty site, and then has 1 N at 1.19 Å, while one other N atom moves 1.4 Å towards the site. At a charge of +3, with one unpaired electron and 78% of the atoms' spin on two N, one N atom nearby moves 1.5 Å, into the empty site, and then has 1 N at 1.17 Å, while one other N atom moves 1.4 Å towards the site.", "In HSE06 some of the charge is in a band at a charge of +1, so that state is left out.", "At a charge of +4, HSE06 leaves a force of 1.8 eV/Å, net of any in the perfect cell, on an atom of a localised state that misses being stable by 0.01 eV, so that state might gain up to some tenths of an eV by relaxing.", "These further numbers aren't settled. A state at a charge of +1 isn't counted, since some of the charge is in a band. If it is counted, then by HSE06's own states, at +4, +3, +2, +1, 0, −1 and −2, (+2/+1) lies 0.13 eV below the conduction-band bottom. The energy of so spread an electron depends on the cell. At its one k-point, the perfect crystal's lowest empty level lies 0.26 eV above the conduction-band bottom, and the electron gains up to 0.17 eV by exchange with itself.", "The closed shell at a charge of −2 didn't come out stable, but may be, since in r²SCAN the size correction and the valence-band top's move to HSE06's come to over two thirds of its level's height.", "The remaining notes are on the crystal's structure and ground state.", "The crystal lies 62 meV per atom above another structure of this formula, one from our own calculations in space group I4/mmm too but with its atoms arranged differently.", "At its size, the gap in r²SCAN is typically 20 to 40% too narrow, by our tests, and can be under half the real one."], "on_the_method": {"known_error": "This sort of defect wasn't checked systematically, but donors' levels deeper than 0.1 eV were 0.3 eV from measured ones on average, and anion vacancies' 0.5 eV."}}, "run_times": {"this_property": ["Our DFT code, r²SCAN single point (5 atoms, 144 k-points): 3 s on 4 vCPUs (Intel Xeon Platinum 8488C).", "Our DFT code, HSE06 single point with band energies (5 atoms, 243 k-points, bands at 2 k-points): 17 s on 16 vCPUs (Intel Xeon).", "Our DFT code, r²SCAN single point with band energies (5 atoms, 486 k-points, bands at 4 k-points): 3 s on 4 vCPUs (Intel Xeon 6975P-C).", "Our DFT code, r²SCAN DFPT Γ-point phonons, permittivity and Born charges with their ground state (5 atoms, 400 k-points, further k-points of its own for the field's response): 14 s on 16 vCPUs (AMD EPYC).", "pydefect, finite-size charge corrections, 36 runs: 1 to 5 s each on 4 vCPUs, summing to 95 s.", "Its runs, timed or not, include those on the perfect crystal, and the semilocal search for the defect's structures."]}}